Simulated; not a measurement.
{"formula": "MgMnSiO4", "space_group": "Pnma", "property": "relaxed structure and formation energy", "method": {"name": "r²SCAN+U (U = 1.7 eV on Mn)", "program": "dft", "known_error": "On oxides and halides with a U in our tests, it missed measured formation enthalpies by 0.03 eV per atom and volumes by 1% on average. Its competing phases and elements may have used one too. Put on one zero, their energies agreed within 0.13 meV per atom in nine of ten, but about one magnetic run in fifty ended in another state."}, "notes": ["A learned potential took the relaxation's first steps, and DFT finished it. No distortion of lower symmetry was looked for, except any that an order of spins or orbitals brings, so the crystal may be unstable against one.", "The hull is built from a list of measured and predicted phases of these elements, in the same method. Most of those were relaxed by a learned potential and then loosely by DFT, which in a few left the potential's cell as it was.", "The energies of the metals with a U, and of O₂, F₂ and Cl₂, each have a shift that is fitted to measured formation enthalpies.", "A label such as O1 counts that element's sites, in the structure's order.", "The formation energy is relative to hcp Mg, Mn's fitted energy, diamond Si and O₂'s fitted energy.", "Our list of phases has no other structure of this formula, so none was compared.", "The relaxed crystal is itself among the listed phases, one from the Materials Project.", "In our tests on oxides of divalent Mn or Ni, the gap in r²SCAN with a U was mostly too narrow, by up to 1.8 eV.", "r²SCAN+U can choose the wrong magnetic order, or give one to a crystal that really has none."], "values": {"formation_energy_eV_per_atom": -2.851, "energy_above_hull_meV_per_atom": 0, "band_gap_eV": 3.59, "gap_is_direct": false, "least_direct_gap_eV": 3.65, "density_g_per_cm3": 3.68, "volume_Å3_per_atom": 11.06, "magnetic_order": "antiferromagnetic", "kind_of_order_is_decided_in_this_method": true, "net_moment_μB_per_formula_unit": 0.0, "dimensions_of_bonding": 3, "is_polar": false, "nearest_neighbours_Å": {"Si–O": 1.62, "Mg–O": 2.07, "Mn–O": 2.13}, "neighbours": {"Mg": "6 O (2 at 2.07, 2 at 2.12 and 2 at 2.13 Å) [MgO₆ octahedron, angles 75 to 105°]", "Mn": "6 O at 2.13 to 2.32 Å [MnO₆ octahedron, angles 69 to 111°]", "Si": "4 O (1 at 1.62, 2 at 1.64 and 1 at 1.66 Å) [SiO₄ tetrahedron, angles 101 to 116°]", "O1": "1 Si at 1.66 Å, 2 Mg at 2.07 Å and 1 Mn at 2.15 Å", "O2": "1 Si at 1.62 Å, 2 Mg at 2.12 Å and 1 Mn at 2.32 Å", "O3": "1 Si at 1.64 Å, 1 Mg at 2.13 Å and 2 Mn at 2.13 and 2.31 Å"}, "shortest_distances_of_other_pairs_Å": {"Mg–Si": 2.7, "Mn–Si": 2.89, "Mg–Mg": 3.07, "Mg–Mn": 3.32, "Si–Si": 3.68, "Mn–Mn": 3.94}, "lowest_mixture_of_other_formulas": [{"formula": "Mg2SiO4", "space_group": "Pnma", "share_of_atoms": 0.5, "formation_energy_eV_per_atom": -3.164, "structure_is_from": "the Materials Project"}, {"formula": "Mn2SiO4", "space_group": "Pnma", "share_of_atoms": 0.5, "formation_energy_eV_per_atom": -2.529, "structure_is_from": "the Materials Project"}], "energy_above_that_mixture_meV_per_atom": -5}, "structure": {"cell": {"a": 10.541, "b": 6.136, "c": 4.787}, "sites": [["Mg", "4a", 0, 0, 0], ["Mn", "4c", 0.221, 0.25, 0.4852], ["Si", "4c", 0.4108, 0.25, 0.9212], ["O", "4c", 0.0515, 0.25, 0.7338], ["O", "4c", 0.4159, 0.25, 0.2585], ["O", "8d", 0.1567, 0.537, 0.2766]], "relaxed_in": "r²SCAN+U (U = 1.7 eV on Mn)", "before_relaxation": {"source": "a calculated one from the Materials Project", "space_group": "Pnma", "cell": {"a": 10.673, "b": 6.213, "c": 4.843}, "sites": [["Mg", "4a", 0, 0, 0], ["Mn", "4c", 0.2214, 0.25, 0.4873], ["Si", "4c", 0.4096, 0.25, 0.9215], ["O", "4c", 0.0501, 0.25, 0.733], ["O", "4c", 0.4147, 0.25, 0.2591], ["O", "8d", 0.1576, 0.5375, 0.2772]]}}, "notes_on_the_results": {"notes": ["Through its 6 O, Mg shares edges with 2 Mg, 2 Mn and 2 Si, and corners with 4 Mn and 2 Si. Through its 6 O, Mn shares edges with 2 Mg and 1 Si, and corners with 4 Mg, 4 Mn (Mn–O–Mn 125°) and 4 Si. Through its 4 O, Si shares edges with 2 Mg and 1 Mn, and corners with 2 Mg and 4 Mn.", "Occupations of the d shells' natural orbitals, out of 1 for each spin, with U = 1.7 eV on Mn: Mn, majority 1.00 × 3, 0.99 × 2 and minority 0.08 × 2, 0.03, 0.02 × 2.", "The band gap is indirect, from the zone-boundary point k = (0, 0, 0.5) to Γ. The least direct gap lies at Γ. Here k is in the reciprocal axes of the conventional cell."]}, "run_times": {"relaxation_and_ground_state": ["The learned potential PET-OMat, first guess at the structure, which DFT may not use (28 atoms): 8 s on 4 vCPUs (Intel Xeon).", "r²SCAN+U single point, 14 runs (spin-polarised): from 9 s (28 atoms, 24 k-points, light settings) to 66 s (28 atoms, 120 k-points) on 4 vCPUs, summing to 6.7 min.", "r²SCAN+U single point, 6 runs (spin-polarised): from 7 s to 21 s (both of those: 56 atoms, 12 k-points, light settings) on 16 vCPUs, summing to 76 s.", "r²SCAN+U relaxation (28 atoms, 36 k-points, spin-polarised, 5 steps): 56 s on 4 vCPUs (Intel Xeon Platinum 8488C).", "r²SCAN+U single point with band energies (28 atoms, 120 k-points, bands at 67 k-points, spin-polarised): 5 s on one H100 GPU.", "r²SCAN+U single point with band energies (28 atoms, 120 k-points, bands at 15 k-points, spin-polarised): 18 s on 16 vCPUs (AMD EPYC).", "Together these used 56 vCPU-minutes and 5 s of an H100."]}}